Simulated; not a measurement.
{"formula": "KNaBeH4", "space_group": "P6_3", "property": "relaxed structure and formation energy", "method": {"name": "r²SCAN", "program": "dft", "known_error": "On compounds other than oxides and halides in our tests, it missed measured formation enthalpies by 0.06 eV per atom and volumes by 1.6% on average. Its competing phases and elements may have used any of our builds. Put on one zero, their energies agreed within 0.13 meV per atom in nine of ten, but about one magnetic run in fifty ended in another state."}, "notes": ["A learned potential took the relaxation's first steps, and DFT finished it. No distortion of lower symmetry was looked for, except any that an order of spins or orbitals brings, so the crystal may be unstable against one.", "The hull is built from a list of measured and predicted phases of these elements, in the same method. Most of those were relaxed by a learned potential and then loosely by DFT, which in a few left the potential's cell as it was.", "The formation energy leaves out zero-point energy, which matters with so much hydrogen.", "A label such as H1 counts that element's sites, in the structure's order.", "The formation energy is relative to bcc K, bcc Na, hcp Be and H₂ molecules.", "Our list of phases has no other structure of this formula, so none was compared.", "The gap in r²SCAN is typically 20 to 30% too narrow, by our tests."], "structure": {"cell": {"a": 5.089, "c": 8.713}, "sites": [["K", "2a", 0, 0, 0], ["Na", "2b", "1/3", "2/3", 0.2241], ["Be", "2b", "1/3", "2/3", 0.8045], ["H", "2b", "1/3", "2/3", 0.9718], ["H", "6c", 0.1185, 0.7511, 0.7514]], "relaxed_in": "r²SCAN", "before_relaxation": {"source": "a calculated one, made by putting other elements into a structure from the Materials Project or the Crystallography Open Database and relaxing it with the learned potential PET-OMat", "space_group": "P6_3", "cell": {"a": 5.126, "c": 8.782}, "sites": [["K", "2a", 0, 0, 0], ["Na", "2b", "1/3", "2/3", 0.2219], ["Be", "2b", "1/3", "2/3", 0.8059], ["H", "2b", "1/3", "2/3", 0.9724], ["H", "6c", 0.1159, 0.7469, 0.7527]]}}, "values": {"formation_energy_eV_per_atom": -0.314, "energy_above_hull_meV_per_atom": 29, "cohesive_energy_eV_per_atom": 2.47, "band_gap_eV": 4.91, "gap_is_direct": false, "least_direct_gap_eV": 5.12, "density_g_per_cm3": 1.28, "volume_Å3_per_atom": 13.96, "magnetic_order": "none", "dimensions_of_bonding": 3, "is_polar": true, "nearest_neighbours_Å": {"Be–H": 1.44, "Na–H": 2.2, "K–H": 2.72}, "neighbours": {"K": "9 H (3 at 2.72, 3 at 2.74 and 3 at 2.95 Å)", "Na": "4 H (1 at 2.20 and 3 at 2.23 Å) [NaH₄, with angles of 96 and 119°]", "Be": "4 H (3 at 1.44 and 1 at 1.46 Å) [BeH₄ tetrahedron]", "H1": "1 Be at 1.46 Å, 1 Na at 2.20 Å and 3 K at 2.95 Å", "H2": "1 Be at 1.44 Å, 1 Na at 2.23 Å and 2 K at 2.72 and 2.74 Å"}, "shortest_distances_of_other_pairs_Å": {"Na–Be": 3.02, "K–Be": 3.4, "K–Na": 3.53}, "lowest_mixture_of_other_formulas": [{"formula": "K2BeH4", "space_group": "Pnma", "share_of_atoms": 0.5, "formation_energy_eV_per_atom": -0.379, "structure_is_by_analogy": true}, {"formula": "Na2BeH4", "space_group": "Pnma", "share_of_atoms": 0.5, "formation_energy_eV_per_atom": -0.308, "structure_is_by_analogy": true}], "energy_above_that_mixture_meV_per_atom": 29}, "notes_on_the_results": {"notes": ["Through its 4 H, Na shares corners with 4 Be. Through its 4 H, Be shares corners with 4 Na. That count leaves out K.", "No moments survive from a start with parallel spins.", "The band gap is indirect, from Γ to M. The least direct gap lies at a point near k = (0.38, 0, 0). Here k is in the reciprocal axes of the conventional cell."]}, "run_times": {"relaxation_and_ground_state": ["The learned potential PET-MAD, first guess at the structure, which DFT may not use (14 atoms): 14 s on 4 vCPUs (AMD EPYC).", "r²SCAN single point, 2 runs (14 atoms): 11 s (75 k-points, spin-polarised) and 17 s (320 k-points) on 4 vCPUs (Intel Xeon).", "r²SCAN relaxation (14 atoms, 75 k-points, 6 steps): 18 s on 4 vCPUs (Intel Xeon).", "r²SCAN single point with band energies, 2 runs (14 atoms, 75 k-points): 7 s (bands at 24 k-points) and 11 s (bands at 60 k-points) on 4 vCPUs (AMD EPYC).", "Together these used 5.2 vCPU-minutes."]}}